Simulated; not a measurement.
{"formula": "Ca2CrO3(PO4)", "space_group": "Cm", "property": "infrared spectrum", "method": {"name": "r²SCAN+U (U = 1 eV on Cr), from the harmonic vibrations at Γ and the Born charges, with those charges from Berry phases, and with the electronic permittivity in HSE06", "program": "dft", "known_error": "In our tests of r²SCAN on 200 measured infrared and Raman lines of 41 crystals, half of the frequencies were within 1.6% and nine in ten within 7%, soft ones worst, but no intensity was compared with a measurement; none of those tests was on a magnet."}, "notes": ["In our tests HSE06's electronic permittivity was 5% below the measured one in MnO, and 7 to 25% below PBEsol+U's in four oxides.", "By symmetry, the optical modes are 17A′ + 13A″, seen in both Raman and infrared spectra.", "Only a few kinds of bond are examined in naming a mode's motion, so it may also stretch others.", "The lines are at their harmonic, transverse frequencies. Stability away from Γ wasn't calculated. Intensities are areas, averaged over directions and for a mole of the formula as it's written. A relative one has the largest as 100. Brackets give the direction of the field that is absorbed. Only the main shares of the kinetic energy are given.", "The remaining notes are on the crystal's structure and ground state.", "r²SCAN+U can choose the wrong magnetic order, or give one to a crystal that really has none."], "caution": "Some of these results are doubtful; see the notes after them.", "structure": {"cell": {"a": 7.051, "b": 9.156, "c": 4.79, "beta": 101.15}, "sites": [["Ca", "4b", 0, 0.1958, 0], ["Cr", "2a", 0.2874, 0, 0.5829], ["P", "2a", 0.7276, 0, 0.4124], ["O", "2a", 0.1395, 0, 0.2708], ["O", "2a", 0.5249, 0, 0.5069], ["O", "2a", 0.8782, 0, 0.6884], ["O", "4b", 0.2375, 0.3616, 0.2355], ["O", "4b", 0.2663, 0.148, 0.7811]], "relaxed_in": "r²SCAN+U (U = 1 eV on Cr)", "starting_structure": "a calculated one from the Open Quantum Materials Database"}, "values": {"infrared_active_lines": 30, "strongest_line_cm-1": 768, "its_intensity_km_per_mol": 1372, "total_intensity_km_per_mol": 9616, "highest_polar_longitudinal_frequency_cm-1": 1130, "lines": [{"frequency_cm-1": 72, "symmetry": "A″ (∥ b)", "relative_intensity": 4, "raman_active": true, "kinetic_energy": "O 90%"}, {"frequency_cm-1": 118, "symmetry": "A″ (∥ b)", "relative_intensity": 0, "raman_active": true, "kinetic_energy": "Ca 71%, O 20%"}, {"frequency_cm-1": 124, "symmetry": "A′ (⊥ b)", "relative_intensity": 3, "raman_active": true, "kinetic_energy": "O 95%"}, {"frequency_cm-1": 145, "symmetry": "A″ (∥ b)", "relative_intensity": 2, "raman_active": true, "kinetic_energy": "O 85%"}, {"frequency_cm-1": 152, "symmetry": "A′ (⊥ b)", "relative_intensity": 0, "raman_active": true, "kinetic_energy": "O 49%, Ca 25%, Cr 16%"}, {"frequency_cm-1": 162, "symmetry": "A″ (∥ b)", "relative_intensity": 5, "raman_active": true, "kinetic_energy": "O 73%"}, {"frequency_cm-1": 201, "symmetry": "A″ (∥ b)", "relative_intensity": 0, "raman_active": true, "kinetic_energy": "Ca 48%, O 42%"}, {"frequency_cm-1": 209, "symmetry": "A′ (⊥ b)", "relative_intensity": 28, "raman_active": true, "kinetic_energy": "Ca 66%, O 21%"}, {"frequency_cm-1": 234, "symmetry": "A′ (⊥ b)", "relative_intensity": 15, "raman_active": true, "kinetic_energy": "Ca 60%, O 30%"}, {"frequency_cm-1": 259, "symmetry": "A″ (∥ b)", "relative_intensity": 17, "raman_active": true, "kinetic_energy": "Ca 47%, O 45%"}, {"frequency_cm-1": 265, "symmetry": "A′ (⊥ b)", "relative_intensity": 12, "raman_active": true, "kinetic_energy": "Ca 56%, O 33%"}, {"frequency_cm-1": 303, "symmetry": "A″ (∥ b)", "relative_intensity": 2, "raman_active": true, "kinetic_energy": "Ca 46%, O 34%, Cr 20%"}, {"frequency_cm-1": 307, "symmetry": "A′ (⊥ b)", "relative_intensity": 1, "raman_active": true, "kinetic_energy": "O 78%"}, {"frequency_cm-1": 336, "symmetry": "A′ (⊥ b)", "relative_intensity": 6, "raman_active": true, "kinetic_energy": "O 84%"}, {"frequency_cm-1": 343, "symmetry": "A″ (∥ b)", "relative_intensity": 26, "raman_active": true, "kinetic_energy": "O 78%, Ca 21%"}, {"frequency_cm-1": 345, "symmetry": "A′ (⊥ b)", "relative_intensity": 19, "raman_active": true, "kinetic_energy": "O 57%, Cr 34%"}, {"frequency_cm-1": 354, "symmetry": "A″ (∥ b)", "relative_intensity": 0, "raman_active": true, "kinetic_energy": "O 89%"}, {"frequency_cm-1": 395, "symmetry": "A′ (⊥ b)", "relative_intensity": 25, "raman_active": true, "kinetic_energy": "O 82%"}, {"frequency_cm-1": 423, "symmetry": "A′ (⊥ b)", "relative_intensity": 25, "raman_active": true, "kinetic_energy": "O 88%"}, {"frequency_cm-1": 436, "symmetry": "A″ (∥ b)", "relative_intensity": 0, "raman_active": true, "kinetic_energy": "O 97%"}, {"frequency_cm-1": 521, "symmetry": "A′ (⊥ b)", "relative_intensity": 3, "raman_active": true, "kinetic_energy": "O 70%, P 28%"}, {"frequency_cm-1": 539, "symmetry": "A″ (∥ b)", "relative_intensity": 9, "raman_active": true, "kinetic_energy": "O 76%, P 23%"}, {"frequency_cm-1": 623, "symmetry": "A′ (⊥ b)", "relative_intensity": 20, "raman_active": true, "kinetic_energy": "P 49%, O 42%"}, {"frequency_cm-1": 768, "symmetry": "A″ (∥ b)", "relative_intensity": 100, "raman_active": true, "kinetic_energy": "O 74%, Cr 25%"}, {"frequency_cm-1": 855, "symmetry": "A′ (⊥ b)", "relative_intensity": 88, "raman_active": true, "kinetic_energy": "O 89%"}, {"frequency_cm-1": 882, "symmetry": "A′ (⊥ b)", "relative_intensity": 88, "raman_active": true, "kinetic_energy": "O 67%, Cr 33%"}, {"frequency_cm-1": 973, "symmetry": "A′ (⊥ b)", "relative_intensity": 44, "raman_active": true, "kinetic_energy": "O 81%, P 17%", "motion": "stretches P–O"}, {"frequency_cm-1": 1013, "symmetry": "A′ (⊥ b)", "relative_intensity": 37, "raman_active": true, "kinetic_energy": "O 95%", "motion": "stretches P–O"}, {"frequency_cm-1": 1052, "symmetry": "A″ (∥ b)", "relative_intensity": 59, "raman_active": true, "kinetic_energy": "O 56%, P 43%", "motion": "stretches P–O"}, {"frequency_cm-1": 1064, "symmetry": "A′ (⊥ b)", "relative_intensity": 62, "raman_active": true, "kinetic_energy": "O 58%, P 41%", "motion": "stretches P–O"}]}, "ground_state": {"method": "r²SCAN+U", "program": "dft", "energy_above_hull_meV_per_atom": 98, "magnetic_order": "ferromagnetic", "kind_of_order_is_decided_in_this_method": false}, "notes_on_the_results": {"notes": ["The second strongest line, at 882 cm⁻¹, is 88% as strong as the strongest, so a small error could make them change places.", "The Born charges, as means over directions and each element's atoms, are 2.64 for Ca, 3.92 for Cr, 4.02 for P and −1.89 for O. A line's dipole needn't follow from the mean Born charges, since their principal values run from −4.60 to −0.75 for O.", "The remaining notes are on the crystal's structure and ground state.", "The magnetic order is undecided, since the lowest states are too close to rank with confidence.", "The gap depends on the order: in r²SCAN+U and on the same k-points, another state, with opposed spins and no net moment, has a gap that is 0.24 eV wider.", "In our tests on oxides of tetravalent or pentavalent Cr, so narrow a gap in r²SCAN with a U was typically a quarter of HSE06's. So it may be several times too narrow, though the only one that we could set against measurement was too wide."]}, "run_times": {"this_property": ["r²SCAN+U finite-difference Γ-point phonons with their ground state (11 atoms, 288 k-points, spin-polarised): 30 min on 16 vCPUs (Intel Xeon).", "r²SCAN+U single point with Berry-phase polarisation, 39 runs (11 atoms, 392 k-points, spin-polarised): 19 s to 2.0 min each on 16 vCPUs (Intel Xeon), summing to 30 min.", "HSE06 single point (11 atoms, 48 k-points, spin-polarised): 2.9 min on 16 vCPUs (Intel Xeon).", "HSE06 DFPT permittivity and Born charges with their ground state (11 atoms, 48 k-points, further k-points of its own for the field's response, spin-polarised): 2.7 min on 32 vCPUs (Intel Xeon).", "Together these used 18 vCPU-hours."]}}